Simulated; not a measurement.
{"formula": "CeAgH2Br8", "space_group": "P-1", "property": "orbital make-up of the electronic states", "method": {"name": "r²SCAN+rVV10, with Löwdin's projections of the states", "program": "our DFT code", "known_error": "In our tests on 61 crystals, our DFT code and VASP agreed within 0.05 eV on a centre and 1 point on a share nine times in ten, but another choice of orbitals often changes a share by 10 to 60% of itself, and typically moves a centre by 0.1 eV, or by 0.3 for an early metal's d and 0.7 for a metal's p."}, "notes": ["Our DFT code projects the states on free atoms' orbitals, made orthogonal by Löwdin's method, and our own script averages over energy, so counts and shares are approximate.", "A shell's centre is the mean energy of the middle 80% of its filled states, over all its element's atoms, and its marks are the means around their 10% and 90% points. Its count includes its share of the bonds, so a formally empty shell has one too.", "Energies are from the valence-band top, and states are counted down to −12 eV, or −17 for Ce 5d and Br 4p. A shell may have gaps between its marks, so its centre is a mean and needn't be a level. Weight in a distant band can pull a mark far out, and the centre too.", "The shares of the highest filled and the lowest empty state are means over any states that are degenerate with them. Those within 0.3 eV can differ, since a flatter band nearby can outweigh that state.", "The rest of the states lies in shells that aren't named, such as most elements' outer s, or in no orbital, as between the atoms. Most metals' empty p shells aren't projected on, so their neighbours' counts and shares take in part of that weight.", "The d shell of Ce is wide enough to take in part of the neighbours' states, so its weight in the filled states can be too high.", "These states are calculated without spin–orbit coupling, which would split Br 4p and Ce 4f.", "The remaining notes are on the crystal's structure and ground state.", "r²SCAN leaves the 4f electron of trivalent Ce at the Fermi level, which can make an insulator a metal. A partly filled 4f shell has several states in r²SCAN, and a calculation can end in one that is up to 0.1 eV per atom above the lowest.", "r²SCAN+rVV10 can choose the wrong magnetic order, or give one to a crystal that really has none."], "caution": "The crystal's structure or ground state is in some doubt; see the notes after the results.", "structure": {"cell": {"a": 6.776, "b": 7.582, "c": 7.009, "alpha": 89.92, "beta": 96.46, "gamma": 106.8}, "sites": [["Ag", "1a", 0, 0, 0], ["Ce", "1c", 0, 0.5, 0], ["H", "2i", 0.2659, 0.8817, 0.3832], ["Br", "2i", 0.2509, 0.8313, 0.8712], ["Br", "2i", 0.2402, 0.5621, 0.3493], ["Br", "2i", 0.2514, 0.2993, 0.8704], ["Br", "2i", 0.2677, 0.0735, 0.3849]], "relaxed_in": "r²SCAN+rVV10", "starting_structure": "a calculated one from the Alexandria database"}, "values": {"filled_shells": {"Ag 4d": {"electrons_per_atom": 9.6, "centre_eV": -3.32, "lower_mark_eV": -4.3, "upper_mark_eV": -1.3}, "Ce 5d": {"electrons_per_atom": 2.0, "centre_eV": null, "lower_mark_eV": null, "upper_mark_eV": -1.3}, "Ce 4f": {"electrons_per_atom": 1.0, "centre_eV": -0.96, "lower_mark_eV": -1.7, "upper_mark_eV": -0.4}, "H 1s": {"electrons_per_atom": 0.5, "centre_eV": -4.88, "lower_mark_eV": -5.0, "upper_mark_eV": -4.3}, "Br 4p": {"electrons_per_atom": 5.2, "centre_eV": -1.64, "lower_mark_eV": -3.8, "upper_mark_eV": -0.5}}, "shares_within_0.3_eV_of_the_valence_band_top_percent": {"Br 4p": 78, "Ag 4d": 17, "Ce 4f": 3, "Ce 5d": 1, "the rest": 1}, "shares_within_0.3_eV_of_the_conduction_band_bottom_percent": {"Br 4p": 68, "Ag 4d": 24, "Ce 4f": 7, "the rest": 1}, "shares_of_the_highest_filled_state_percent": {"Br 4p": 77, "Ag 4d": 18, "Ce 4f": 4, "the rest": 1}, "shares_of_the_lowest_empty_state_percent": {"Br 4p": 64, "Ag 4d": 25, "Ce 4f": 10, "the rest": 1}}, "ground_state": {"method": "r²SCAN+rVV10", "program": "our DFT code", "energy_above_hull_meV_per_atom": 30, "magnetic_order": "antiferromagnetic"}, "notes_on_the_results": {"notes": ["Part of Ce 5d lies far down, among the s bands, which pull its lower mark down to −13.9 eV, and can pull its centre too, which comes out at −3.49 eV, so neither is given as a value.", "The remaining notes are on the crystal's structure and ground state.", "In r²SCAN+rVV10, a gap as narrow as this crystal's is often half the real one, or less.", "Its Ce comes out tetravalent, with no moment, which is doubtful in a compound without N, O, F or Cl: in our tests Ce was trivalent in all 30 such compounds that had a gap and a measured structure, though most of their formulas ask for that. So the real crystal, if it exists, may have moments on Ce, and then a narrower gap or none, whatever the method's usual error."]}, "run_times": {"this_property": ["Our DFT code, r²SCAN+rVV10 single point with density of states (24 atoms, 45 k-points, 324-point k-mesh for the density of states, spin-polarised): 6.8 min on 16 vCPUs (Intel Xeon)."]}}